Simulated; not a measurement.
{"formula": "La2Y3Co2", "space_group": "C2/m", "property": "orbital make-up of the electronic states", "method": {"name": "r²SCAN, with Löwdin's projections of the states", "program": "our DFT code", "known_error": "In our tests on 61 crystals, our DFT code and VASP agreed within 0.05 eV on a centre and 1 point on a share nine times in ten, but another choice of orbitals often changes a share by 10 to 60% of itself, and typically moves a centre by 0.1 eV, or by 0.3 for an early metal's d and 0.7 for a metal's p."}, "notes": ["Our DFT code projects the states on free atoms' orbitals, made orthogonal by Löwdin's method, and our own script averages over energy, so counts and shares are approximate.", "A shell's centre is the mean energy of the middle 80% of its filled states, over all its element's atoms, and its marks are the means around their 10% and 90% points. Its count includes its share of the bonds, so a formally empty shell has one too.", "Energies are from the Fermi level, and states are counted down to −12 eV, or −17 for La 5d and Y 4d. A shell may have gaps between its marks, so its centre is a mean and needn't be a level. Weight in a distant band can pull a mark far out, and the centre too.", "Densities of states are of both spins, and are converged to about 5%, except beside narrow peaks and in dips. Those at the Fermi level are averaged over about 0.1 eV, so beside a steep edge they take in its tail.", "The rest of the states lies in shells that aren't named, such as most elements' outer s, or in no orbital, as between the atoms. Most metals' empty p shells aren't projected on, so their neighbours' counts and shares take in part of that weight.", "The d shells of La and Y are wide enough to take in part of the neighbours' states, so their weight in the filled states and at the Fermi level can be too high.", "The f shell of La is empty in the free atom, so its count is mixed in from other states, and its weight in the filled states and at the Fermi level depends much on the projection.", "The remaining notes are on the crystal's structure and ground state.", "r²SCAN puts the magnetic metals Cr, Fe and Co too low in energy beside many of their compounds, so one that has been made can seem unstable, most of all where that element is among its competing phases."], "caution": "The crystal's structure or ground state is in some doubt; see the notes after the results.", "values": {"filled_shells": {"La 5d": {"electrons_per_atom": 2.4, "centre_eV": -1.5, "lower_mark_eV": -2.6, "upper_mark_eV": -0.2}, "La 4f": {"electrons_per_atom": 0.2, "centre_eV": -1.75, "lower_mark_eV": -2.5, "upper_mark_eV": -0.3}, "Y 4d": {"electrons_per_atom": 1.9, "centre_eV": -1.61, "lower_mark_eV": -2.7, "upper_mark_eV": -0.3}, "Co 3d": {"electrons_per_atom": 8.0, "centre_eV": -1.95, "lower_mark_eV": -2.5, "upper_mark_eV": -1.2}}, "states_at_the_fermi_level_per_eV_per_atom": 0.86, "mean_states_per_eV_per_atom_in_ranges_from_the_fermi_level": {"−1.5 to 0 eV": 0.91, "−0.3 to 0 eV": 0.91, "0 to 0.3 eV": 0.85, "0 to 1.5 eV": 1.29}, "shares_at_the_fermi_level_percent": {"Y 4d": 35, "La 5d": 32, "Co 3d": 11, "La 4f": 2, "the rest": 19}, "states_at_the_fermi_level_per_eV_per_atom_of_its_element": {"La 5d": 0.97, "La 4f": 0.075, "Y 4d": 0.7, "Co 3d": 0.35}}, "structure": {"cell": {"a": 12.775, "b": 4.001, "c": 9.302, "beta": 121.52}, "sites": [["La", "4i", 0.4074, 0, 0.6058], ["Y", "2a", 0, 0, 0], ["Y", "4i", 0.206, 0, 0.8161], ["Co", "4i", 0.4216, 0, 0.1281]], "relaxed_in": "r²SCAN", "starting_structure": "a calculated one from the Alexandria database"}, "ground_state": {"method": "r²SCAN", "program": "our DFT code", "energy_above_hull_meV_per_atom": 75, "magnetic_order": "ferromagnetic", "kind_of_order_is_decided_in_this_method": false}, "notes_on_the_results": {"notes": ["Within 1.5 eV of the Fermi level the density of states, per eV and atom and averaged over about 0.1 eV, is highest (1.66) at +1.40 eV. Within 1.5 eV of the Fermi level it is lowest (0.52) at −0.55 eV.", "The remaining notes are on the crystal's structure and ground state.", "The magnetic order is undecided, since the lowest states are too close to rank with confidence. DFT often gives a metal weak moments that the real one lacks, so this one's may not be real."]}, "run_times": {"this_property": ["Our DFT code, r²SCAN single point with density of states (7 atoms, 10×10×10 k-mesh, 18×18×18 k-mesh for the density of states, spin-polarised): 5.3 min on 16 vCPUs (AMD EPYC)."]}}